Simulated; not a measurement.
{"formula": "CeTe4Br6", "space_group": "C2/m", "property": "refractive index and optical absorption", "method": {"name": "r²SCAN+rVV10 by independent particles, moved to HSE06's gap, without excitons, local fields, phonons or spin–orbit coupling", "program": "dft", "known_error": "In our tests on three crystals of molecules or rare-gas atoms the refractive index was 6 to 9% too high, partly because their relaxed cells are denser than the measured ones."}, "notes": ["The onsets rest on HSE06's gap, which is too narrow in such crystals, and leave out excitons, which lower a real edge and so take back much of that error, or reverse it. In our two tests, that gap lay 0.3 and 0.4 eV above the measured edge of absorption.", "Coordinates of k are in the reciprocal axes of the conventional cell.", "The remaining notes are on the crystal's structure and ground state.", "r²SCAN leaves the 4f electron of trivalent Ce at the Fermi level, which can make an insulator a metal. A partly filled 4f shell has several states in r²SCAN, and a calculation can end in one that is up to 0.1 eV per atom above the lowest."], "caution": "Some of these results are doubtful; see the notes after them.", "structure": {"cell": {"a": 11.818, "b": 10.281, "c": 7.03, "beta": 108.33}, "sites": [["Ce", "2a", 0, 0, 0], ["Te", "4h", 0, 0.3121, 0.5], ["Te", "4i", 0.4213, 0, 0.6972], ["Br", "4i", 0.1285, 0, 0.7347], ["Br", "8j", 0.1549, 0.1927, 0.217]], "relaxed_in": "r²SCAN+rVV10", "starting_structure": "a calculated one from the Alexandria database"}, "values": {"refractive_index_at_long_wavelengths": 2.78, "electronic_permittivity": 7.73, "refractive_index_at_589_nm": 2.41, "refractive_index_at_589_nm_by_polarisation": {"along b": 2.34, "nearly perpendicular to the ab plane": 2.24, "at 4° from a": 2.67}, "birefringence_at_long_wavelengths": 0.954, "birefringence_at_589_nm": 0.423, "abbe_number": null, "onset_of_direct_absorption_at_1_per_μm_eV": 1.27, "onset_above_band_gap_eV": 0.06, "onset_of_direct_absorption_at_10_per_μm_eV": 1.44, "direct_absorption_at_589_nm_per_μm": 21, "efficiency_of_an_ideal_solar_cell_0.5_μm_thick_by_direct_absorption_percent": 31.0}, "ground_state": {"method": "r²SCAN+rVV10", "program": "dft", "energy_above_hull_meV_per_atom": 68, "magnetic_order": "none"}, "notes_on_the_results": {"notes": ["Every transition is moved up by 0.36 eV, which makes the least direct gap 1.24 eV, as in HSE06. The band gap in HSE06 is 1.21 eV, and without phonons nothing is absorbed between the two.", "The transition across r²SCAN+rVV10's least direct gap, at the zone-boundary point k = (1, 0, 0), is forbidden or nearly so: its Kane energy 2|p|²/m is under 0.01 eV. The first transition at that point whose mean Kane energy is 1 eV or more lies 2.70 eV higher.", "Some polarisation reaches 1 per μm at 1.25 eV, and at 1.43 eV all of them do, a spread of 0.18 eV. The first polarisation lies along b and the last at 33° from a, 90° apart.", "Up to 8 eV, the mean ε₂, smoothed by 0.1 eV, has 5 peaks, of which the lowest in energy and the most prominent are 8.5 at 1.6 eV, 8.7 at 3.8 eV, 5.2 at 4.7 eV and 4.3 at 7.6 eV.", "Light of 589 nm lies above the direct gap, so the index there is the real part of a complex one, which we haven't tested and which can change fast with the wavelength. The mean index doesn't rise from 656 nm to 486, where it is 2.59 and 2.29, so it has no Abbe number.", "Sunlight (AM1.5G) offers 39.6 mA/cm² above the band gap of 1.21 eV, of which a film 500 nm thick on a mirror, with no reflection at its front, absorbs 37.0. With only the radiative loss of a perfect absorber with that gap, a film's efficiency would be 31.0%.", "Local fields, which are strong in a molecule or a molecular ion, would lower the index most along its bonds, and can halve the birefringence. If p, d or f levels of Te form a band edge, spin–orbit coupling mixes them, which can brighten a weak or forbidden transition, though not one that parity forbids, and can shrink the spread between polarisations. r²SCAN+rVV10 misplaces the f levels of Ce, so the transitions from or to them are unreliable.", "Spin–orbit coupling, which is left out, widens the least direct gap by 0.06 eV, and may move the onsets by as much.", "The remaining notes are on the crystal's structure and ground state.", "The crystal's relaxation began in space group P-1 with 11 atoms in the primitive cell, and ended within 0.03 Å of the higher symmetry of space group C2/m.", "In our tests on crystals of molecules, so narrow a gap in r²SCAN+rVV10 was typically 25 to 40% narrower than HSE06's, which may itself be too narrow.", "Its Ce comes out tetravalent, with no moment, which is doubtful in a compound without N, O, F or Cl: in our tests Ce was trivalent in all 30 such compounds that had a gap and a measured structure, though most of their formulas ask for that. So the real crystal, if it exists, may have moments on Ce, and then a narrower gap or none, whatever the method's usual error."]}, "run_times": {"this_property": ["HSE06 single point with band energies (11 atoms, 36 k-points, bands at 9 k-points): 5.3 min on 32 vCPUs (Intel Xeon).", "HSE06 single point (11 atoms, 36 k-points): 3.4 min on 32 vCPUs (Intel Xeon).", "r²SCAN+rVV10 single point with independent-particle optics (11 atoms, 96 k-points, 48-point k-mesh for the optics, 140 bands, k·p interpolation between the k-points): 61 s on 16 vCPUs (Intel Xeon).", "r²SCAN+rVV10 single point with independent-particle optics (11 atoms, 96 k-points, 1 k-point for the optics, 32 empty bands): 49 s on 16 vCPUs (Intel Xeon).", "Together these used 5.2 vCPU-hours."]}}